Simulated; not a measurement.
{"formula": "YRu", "space_group": "P6_3/mmc", "property": "Mössbauer parameters", "of": {"nucleus": "99Ru"}, "method": {"name": "r²SCAN", "program": "dft", "known_error": "In our tests its isomer shifts missed 11 measured ones by 0.06 mm/s on average, of a range of 1.9."}, "notes": ["The parameters are for atoms at rest. Velocities are for the γ ray of 89.4 keV. The coupling is eQVzz, for the excited level's tabulated quadrupole moment Q of +231 mb (Stone, IAEA, INDC(NDS)-0833, 2021).", "The isomer shift is against Ru metal, from the density at the nucleus by a straight line that is fitted to the measured shifts of 11 sites. Four of those are complex ions, which we calculated in salts of our own choice. We haven't compared this nucleus's calculated couplings with measured ones."], "caution": "Some of these results are doubtful; see the notes after them.", "structure": {"cell": {"a": 4.711, "c": 4.779}, "sites": [["Y", "2c", "1/3", "2/3", 0.25], ["Ru", "2a", 0, 0, 0]], "relaxed_in": "r²SCAN", "starting_structure": "a calculated one from the Open Quantum Materials Database"}, "values": {"sites": {"Ru": {"isomer_shift_mm_per_s": 0.4, "quadrupole_coupling_mm_per_s": 0.77, "Vzz_1e21_V_per_m2": 9.97, "asymmetry": 0, "Vzz_axis": "along c (towards a neighbouring Ru)"}}}, "ground_state": {"method": "r²SCAN", "program": "dft", "energy_above_hull_meV_per_atom": 42, "magnetic_order": "none"}, "notes_on_the_results": {"notes": ["At Ru, a coarser mesh of k-points changes the quadrupole coupling by 0.05 mm/s.", "By Löwdin's projections, Ru's d orbitals hold 7.50 electrons, and dxy + dx²−y² − (dxz + dyz)/2 − dz² is +0.45, with z along the axis of Vzz. These counts move charge from anions to cations, so they compare only between sites with like neighbours, and to about 0.03 electron. A positive imbalance makes Vzz more positive, but uneven p orbitals, which aren't counted, often outweigh it."]}, "run_times": {"this_property": ["r²SCAN single point with electric field gradients (4 atoms, 24×24×24 k-mesh): 6 s on 16 vCPUs (AMD EPYC).", "r²SCAN single point with electric field gradients (4 atoms, 17×17×17 k-mesh): 26 s on 4 vCPUs (Intel Xeon).", "r²SCAN single point (4 atoms, 14×14×14 k-mesh): 23 s on 4 vCPUs (Intel Xeon).", "Together these used 4.9 vCPU-minutes."]}}